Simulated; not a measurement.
{"formula": "Hf2Co2In", "space_group": "Immm", "property": "relaxed structure and formation energy", "method": {"name": "r²SCAN", "program": "dft", "known_error": "On magnetic metals in our tests, it missed measured formation enthalpies by 0.08 eV per atom and volumes by 2% on average. Its competing phases and elements may have used any of our builds. Put on one zero, their energies agreed within 0.13 meV per atom in nine of ten, but about one magnetic run in fifty ended in another state."}, "notes": ["A learned potential took the relaxation's first steps, and DFT finished it. No distortion of lower symmetry was looked for, except any that an order of spins or orbitals brings, so the crystal may be unstable against one.", "The values with spin–orbit coupling rest on a further run, with no atom moved and the spins started along c. All the others leave it out.", "The hull is built from a list of measured and predicted phases of these elements, in the same method. Most of those were relaxed by a learned potential and then loosely by DFT, which in a few left the potential's cell as it was.", "In our tests the cohesive energies of 22 transition metals missed by 0.4 eV per atom on average, and a compound carries its elements' errors in proportion.", "The states at the Fermi level are averaged over about 0.1 eV.", "The formation energy is relative to hcp Hf, ferromagnetic fcc Co (lower in r²SCAN than its usual form) and tetragonal In.", "r²SCAN puts the magnetic metals Cr, Fe and Co too low in energy beside many of their compounds, so one that has been made can seem unstable, most of all where that element is among its competing phases. In our tests, the formation energies of CoSb, Co₂P, Zr₂Co, HfCo₂, FeGe, FeSi and Cr₃Si lay about 0.1 to 0.2 eV per atom above measured ones, but those of Pt's alloys with Cr or Fe (CrPt₃, FePt, FePt₃ and Fe₃Pt) lay about as far below.", "r²SCAN can give a metal moments that are too large, or that the real one lacks, and can choose the wrong order."], "caution": "Some of these results are doubtful; see the notes after them.", "values": {"formation_energy_eV_per_atom": -0.232, "energy_above_hull_meV_per_atom": 133, "cohesive_energy_eV_per_atom": 5.15, "band_gap_eV": 0.0, "states_at_fermi_level_per_eV_per_atom": 0.55, "unenhanced_sommerfeld_coefficient_mJ_per_K2_per_mol_of_atoms": 1.29, "density_g_per_cm3": 11.59, "volume_Å3_per_atom": 16.89, "magnetic_order": "ferromagnetic", "kind_of_order_is_decided_in_this_method": false, "net_moment_μB_per_formula_unit": 1.54, "formation_energy_with_spin_orbit_eV_per_atom": -0.237, "band_gap_with_spin_orbit_eV": 0.0, "states_at_fermi_level_with_spin_orbit_per_eV_per_atom": 0.55, "dimensions_of_bonding": 3, "is_polar": false, "nearest_neighbours_Å": {"Co–Co": 2.18, "Co–In": 2.63, "Hf–Co": 2.7}, "neighbours": {"Hf": "6 Co (2 at 2.70 and 4 at 2.84 Å), 4 In (2 at 3.05 and 2 at 3.09 Å) and 5 Hf (1 at 3.12 and 4 at 3.46 Å)", "Co": "1 Co at 2.18 Å, 2 In at 2.63 Å and 6 Hf (2 at 2.70 and 4 at 2.84 Å)", "In": "4 Co at 2.63 Å and 8 Hf (4 at 3.05 and 4 at 3.09 Å)"}, "lowest_mixture_of_other_formulas": [{"formula": "HfCo", "space_group": "Pm-3m", "share_of_atoms": 0.457, "formation_energy_eV_per_atom": -0.412, "structure_is_from": "the Materials Project"}, {"formula": "Hf4Co2In5", "space_group": "P2/m", "share_of_atoms": 0.314, "formation_energy_eV_per_atom": -0.341, "structure_is_by_analogy": true}, {"formula": "Co2HfIn", "space_group": "Fm-3m", "share_of_atoms": 0.229, "formation_energy_eV_per_atom": -0.302, "structure_is_from": "the Materials Project"}], "energy_above_that_mixture_meV_per_atom": 133}, "structure": {"cell": {"a": 4.226, "b": 5.327, "c": 7.504}, "sites": [["Hf", "4i", 0, 0, 0.2923], ["Co", "4g", 0, 0.295, 0], ["In", "2b", 0, 0.5, 0.5]], "relaxed_in": "r²SCAN", "before_relaxation": {"source": "a guess, made by putting other elements into a known structure and scaling its cell", "space_group": "Immm", "cell": {"a": 4.113, "b": 5.349, "c": 7.707}, "sites": [["Hf", "4i", 0, 0, 0.2966], ["Co", "4g", 0, 0.2712, 0], ["In", "2b", 0, 0.5, 0.5]]}}, "notes_on_the_results": {"notes": ["Another structure of this formula, one built by analogy with a form of Hf₂Ni₂In, in space group P4/mbm, lies 96 meV per atom below the crystal. That structure has a formation energy of −0.328 eV per atom and 17.0 Å³ per atom, and is listed with 10 atoms in its primitive cell. On its own mesh of k-points, that structure's gap is zero in r²SCAN.", "The magnetic order is undecided, since the lowest states are too close to rank with confidence."]}, "run_times": {"relaxation_and_ground_state": ["The learned potential PET-OMat, first guess at the structure, which DFT may not use (5 atoms): 8 s on 4 vCPUs (AMD EPYC).", "r²SCAN single point, 6 runs: from 12 s (5 atoms, 576 k-points, light settings) to 35 s (10 atoms, 288 k-points, spin-polarised, light settings) on 4 vCPUs, summing to 2.0 min.", "r²SCAN single point, 10 runs (spin-polarised): from 11 s (10 atoms, 288 k-points, light settings) to 93 s (20 atoms, 360 k-points) on 16 vCPUs, summing to 6.2 min.", "r²SCAN relaxation, 6 runs (spin-polarised): from 10 s (10 atoms, 224 k-points, 5 steps) to 45 s (5 atoms, 576 k-points, 8 steps) on 16 vCPUs, summing to 2.4 min.", "r²SCAN single point, 2 runs (spin-polarised, light settings): 92 s (10 atoms, 288 k-points) and 1.7 min (5 atoms, 576 k-points) on 4 vCPUs (Intel Xeon).", "r²SCAN single point with band energies (5 atoms, 1,440 k-points, bands at 463 k-points, spin-polarised): 14 s on 16 vCPUs (AMD EPYC).", "r²SCAN single point with density of states (5 atoms, 7×7×7 k-mesh, 14×14×14 k-mesh for the density of states, spin-polarised): 13 s on 16 vCPUs (Intel Xeon).", "r²SCAN+SOC single point with density of states (5 atoms, 7×7×7 k-mesh, 14×14×14 k-mesh for the density of states): 25 s on 16 vCPUs (AMD EPYC).", "Together these used 2.9 vCPU-hours."]}}